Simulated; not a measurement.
{"step": "MoF* → Mo* + F*", "face": "Mo(111)", "about": "Part of a network of reactions for the thermal atomic layer deposition of Mo on itself. The slab was cut from the crystal at rev-vdW-DF2's lattice (a = 3.149 Å), and is 9.7 Å thick, with its lowest 50% of atoms held. In rev-vdW-DF2 its surface energy is 8% above that of the lowest face that was tried, (110). In rev-vdW-DF2's tests of this slab with Cl, CO and an adatom, a finer k-mesh than the energies' moved an energy of adsorption by up to 0.03 eV (1.5%), a wider cell (where the site was the same) by 0.010 eV (0.6%), and more held layers by 0.06 eV (3.7%), where the percentages are of those energies' mean size.", "method": "Plane-wave PAW DFT in our DFT code. rev-vdW-DF2 made the structures and vibrations, from starts that learned potentials proposed, and r²SCAN+rVV10, optB88-vdW and RPBE are single points on those structures. optB88-vdW is close kin to rev-vdW-DF2, so their agreement shows little, and RPBE has no dispersion, so it binds large fragments too weakly. A star marks what is adsorbed. Each fragment is alone in its cell on a clean face, where a film that grows is crowded and rough. Energies are electronic, with no zero-point energy unless they say so. The slab is Mo84, with its lowest 42 atoms held, in a cell of 1.20 nm² by 25 Å, with a dipole correction. Its k-mesh is 2×2 shifted for structures and 3×3 shifted for energies, which are extrapolated from a Gaussian smearing of 0.2 eV. Each energy had a search for lower electronic states. rev-vdW-DF2's also tested for a magnet, and the other methods have spin only where it found one. Wavenumbers are with the slab held still, so by the reduced mass the stretch of a bond to one of its atoms is too low, by up to about half where that atom is much the lighter. Reactants and products are each at their lowest found, and apart, from runs that aren't among those timed here. Atoms count as bonded within 1.22 times the sum of their covalent radii plus 0.1 Å, and hollows of different stacking aren't told apart.", "search": "The learned potential PET-MAD began 18 scans and 40 guesses with the bonds half made, and refined the lowest, which it also tried at 24 other places. Another learned potential climbed from 32 copies of the lowest tops. DFT tried 2 of the lowest paths, and a lower one may exist. Moves between sites and conformers are taken to be faster than the step. One calculator jumped between all these structures, which is the likely cause of any warning on its trajectory's energy.", "known_errors": ["Against 15 barriers of small molecules on Ru, Rh, Ir and NiAl, derived from measurements (three are those of functionals that match molecular beams, one of them RPBE), the mean absolute error was 0.41 eV (46% of the mean size) in rev-vdW-DF2, 0.50 (55%) in r²SCAN+rVV10, 0.35 (39%) in optB88-vdW and 0.16 (18%) in RPBE. On average rev-vdW-DF2 put the 7 from the gas 0.56 eV (77%) too low, the 5 splittings on the surface 0.29 eV (31%) too low and the 3 recombinations 0.28 eV (22%) too high. In rev-vdW-DF2, 29 differences between them of over 0.2 eV (0.87 on average) were 58% off, and 86% had the right sign. So rev-vdW-DF2 missed our pass mark (0.2 eV and 25%, with differences under 50% off and 85% right in sign). RPBE met it. Trends between faces are barely tested. No measured case had a halogen, a precursor or a large ligand, or was on Mo or a silicide.", "In all 26 whole reactions that were checked against tabulated enthalpies (of metal halides, carbonyls and RuO₄), all four methods put the way from the gaseous precursor to the film too far uphill, by a mean 1.6 to 1.9 eV a molecule (47% to 57% of the mean size). Their spread doesn't show this error, and how it's shared among the steps is unknown.", "A random 162 steps were searched again on PET-MAD alone, about three times as hard and from another seed. In rev-vdW-DF2 its top was over 0.1 eV lower (about 14% of a typical barrier) in 24, and that much higher in 11. Only 10 of the lower ones were converged saddles that lead to the products, and those were at most 0.5 eV lower.", "As a test of the program alone, VASP made r²SCAN+rVV10 single points on the same structures for 1099 steps of smaller fragments without spin. Its barriers differed from our DFT code's by a mean 0.004 eV (0.6% of their mean size), and by at most 0.03."], "outcome": "The top is a saddle that was converged on DFT's forces, with a negative curvature along its mode. DFT relaxations from its two sides gave the structures before and after it. Those could stop at 0.05 eV/Å, so either may be a shelf and no true minimum.", "top_above_the_reactants_eV": {"rev-vdW-DF2": 0.48, "r²SCAN+rVV10": 0.6, "optB88-vdW": 0.45, "RPBE": 0.42, "range": "0.18 eV, 37% of their mean size (0.15 eV without RPBE)"}, "reaction_energy_eV": {"rev-vdW-DF2": 0.3, "r²SCAN+rVV10": 0.43, "optB88-vdW": 0.27, "RPBE": 0.21, "range": "0.22 eV, 73% of their mean size (0.16 eV without RPBE)", "signs": "agree"}, "rates": {"about": "By transition-state theory, at kT/h over the highest in free energy of the top and the two sides, with no tunnelling, diffusion or count of equivalent paths. Where two fragments meet, a constant is per site, and is to be multiplied by both coverages. The adsorbate's atoms vibrate harmonically on a rigid slab, with imaginary modes and those under 50 cm⁻¹ raised to that, which understates the entropy of what is loosely bound.", "°C": [200, 300, 400], "forward": {"rev-vdW-DF2_zero_point_change_to_the_top_eV": -0.01, "rev-vdW-DF2_prefactor_over_the_top_at_300_°C_per_s": "6.4e+12", "log10_rate_constant_per_s": {"rev-vdW-DF2": [7.8, 8.7, 9.3], "r²SCAN+rVV10": [6.5, 7.7, 8.4], "optB88-vdW": [8.1, 8.9, 9.5], "RPBE": [8.5, 9.2, 9.8], "range": [2.0, 1.5, 1.4], "range_without_RPBE": [1.6, 1.2, 1.1]}}, "backward": {"rev-vdW-DF2_zero_point_change_to_the_top_eV": -0.01, "rev-vdW-DF2_prefactor_over_the_top_at_300_°C_per_s": "2.1e+12", "log10_rate_constant_per_s": {"rev-vdW-DF2": [10.5, 10.8, 11.0], "r²SCAN+rVV10": [10.6, 10.9, 11.1], "optB88-vdW": [10.5, 10.8, 11.0], "RPBE": [10.1, 10.5, 10.8], "range": [0.5, 0.4, 0.3], "range_without_RPBE": [0.1, 0.1, 0.1]}}}, "in_rev-vdW-DF2": {"apart": {"MoF*": "Mo to 7 Mo; F to 1 Mo", "Mo*": "Mo to 7 Mo", "F*": "F to 1 Mo"}, "along_the_path": {"before": {"eV_against_the_top_on_the_structures_mesh": -0.48, "parting_Mo1–F2_Å": 2.1, "bonded": "Mo to 7 Mo; F to 1 Mo"}, "top": {"eV_against_the_top_on_the_structures_mesh": 0.0, "parting_Mo1–F2_Å": 3.62, "bonded": "Mo to 7 Mo; F to 1 Mo"}, "after": {"eV_against_the_top_on_the_structures_mesh": -0.25, "parting_Mo1–F2_Å": 4.24, "bonded": "Mo to 7 Mo; F to 2 Mo"}}, "at_the_top": {"bonds_to_the_slab_Å": {"Mo1–Mo(s)": [2.42, 2.63, 2.66, 2.67, 3.01, 3.01, 3.01], "F2–Mo(s)": [1.92]}, "bader_charge_e": -0.79, "bader_charges_e": {"Mo1": -0.12, "F2": -0.67}, "work_function_eV": {"clean": 4.27, "with_it": 4.5}, "d_band_centre_of_the_bonded_atoms_when_clean_eV": -0.17, "largest_move_of_a_slab_atom_Å": 0.24, "wavenumbers_cm-1": "23i 89 120 124 203 517", "structure_Å": "Mo1 0.00 0.00 0.85; F2 3.39 -0.65 1.94; Mo(s) 0.05 -0.01 -1.57; Mo(s) 0.89 -2.44 -0.68; Mo(s) 1.73 1.93 -0.68; Mo(s) -2.53 0.49 -0.70; Mo(s) 2.52 -0.48 0.24; Mo(s) -1.65 -1.93 0.05; Mo(s) -0.81 2.41 0.05"}}, "run_times": ["a search for a fragment's poses with the learned potential PET-MAD (86 atoms): 208 s on 16 vCPUs (Intel Xeon).", "a search for a step's saddles with the learned potential PET-MAD (86 atoms): 904 s on 16 vCPUs (Intel Xeon).", "rev-vdW-DF2 search for a saddle and its ends in our DFT code, with the learned potential PET-MAD choosing the steps, 2 runs (86 atoms): 355 to 2,577 s each on 16 vCPUs (AMD EPYC).", "rev-vdW-DF2 relaxation of a slab in our DFT code (84 atoms): 71 s on 16 vCPUs (Intel Xeon).", "rev-vdW-DF2 single point on a slab in our DFT code, with a search for lower electronic states, 3 runs (84 to 86 atoms): 55 to 929 s each on 16 vCPUs (AMD EPYC, Intel Xeon).", "r²SCAN+rVV10 single point on a slab in our DFT code, with a search for lower electronic states, 2 runs (84 to 86 atoms): 183 to 368 s each on 16 vCPUs (AMD EPYC, Intel Xeon).", "optB88-vdW single point on a slab in our DFT code, with a search for lower electronic states, 2 runs (84 to 86 atoms): 81 to 85 s each on 16 vCPUs (AMD EPYC, Intel Xeon).", "RPBE single point on a slab in our DFT code, with a search for lower electronic states, 2 runs (84 to 86 atoms): 63 to 168 s each on 16 vCPUs (AMD EPYC, Intel Xeon).", "searches for saddles and their ends with a learned potential, and not DFT (86 atoms): 30 s on one shared H100.", "rev-vdW-DF2 force constants of an adsorbate by finite differences in our DFT code (86 atoms): 359 s on 16 vCPUs (Intel Xeon)."]}